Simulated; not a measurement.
{"formula": "Rh7SnBi2Te2", "space_group": "C2/m", "property": "relaxed structure and formation energy", "method": {"name": "r²SCAN", "program": "dft", "known_error": "On compounds other than oxides and halides in our tests, it missed measured formation enthalpies by 0.06 eV per atom and volumes by 1.6% on average. Its competing phases and elements may have used any of our builds. Put on one zero, their energies agreed within 0.13 meV per atom in nine of ten, but about one magnetic run in fifty ended in another state."}, "notes": ["DFT took every step of the relaxation. No distortion of lower symmetry was looked for, except any that an order of spins or orbitals brings, so the crystal may be unstable against one.", "The values with spin–orbit coupling rest on a further run, with no atom moved. All the others leave it out. In our tests on four compounds of Pb, formation energies lay 0.12 eV per atom below measured enthalpies on average without the coupling, and 0.03 below with it.", "The hull is built from a list of measured and predicted phases of these elements, in the same method. Most of those were relaxed by a learned potential and then loosely by DFT, which in a few left the potential's cell as it was.", "In our tests the cohesive energies of 22 transition metals missed by 0.4 eV per atom on average, and a compound carries its elements' errors in proportion.", "Without spin–orbit coupling, which lowers free atoms of Tl, Pb, Bi and Po, the cohesive energy is too high.", "The states at the Fermi level are averaged over about 0.1 eV.", "A label such as Rh1 counts that element's sites, in the structure's order.", "Our list of phases has no other structure of this formula, so none was compared."], "caution": "Some of these results are doubtful; see the notes after them.", "values": {"formation_energy_eV_per_atom": -0.232, "energy_above_hull_meV_per_atom": 74, "cohesive_energy_eV_per_atom": 4.44, "band_gap_eV": 0.0, "states_at_fermi_level_per_eV_per_atom": 0.55, "unenhanced_sommerfeld_coefficient_mJ_per_K2_per_mol_of_atoms": 1.29, "density_g_per_cm3": 10.55, "volume_Å3_per_atom": 19.84, "magnetic_order": "none", "formation_energy_with_spin_orbit_eV_per_atom": -0.211, "band_gap_with_spin_orbit_eV": 0.0, "states_at_fermi_level_with_spin_orbit_per_eV_per_atom": 0.58, "dimensions_of_bonding": 3, "is_polar": false, "nearest_neighbours_Å": {"Rh–Te": 2.59, "Rh–Bi": 2.69, "Rh–Rh": 2.74, "Rh–Sn": 2.74}, "neighbours": {"Rh1": "8 Rh at 2.74 Å and 4 Sn (2 at 2.83 and 2 at 2.84 Å) [cuboctahedron]", "Rh2": "1 Te at 2.63 Å, 5 Bi at 2.69 to 2.97 Å and 1 Rh at 3.03 Å", "Rh3": "2 Te at 2.59 and 2.60 Å, 6 Rh (2 at 2.74, 2 at 2.83 and 2 at 2.84 Å) and 2 Sn at 2.74 Å", "Sn": "12 Rh (8 at 2.74, 2 at 2.83 and 2 at 2.84 Å) [cuboctahedron]", "Bi": "5 Rh at 2.69 to 2.97 Å and 1 Bi at 3.24 Å", "Te": "5 Rh (2 at 2.59, 2 at 2.60 and 1 at 2.63 Å)"}, "lowest_mixture_of_other_formulas": [{"formula": "BiRhTe", "space_group": "P2_13", "share_of_atoms": 0.5, "formation_energy_eV_per_atom": -0.419, "structure_is_from": "the Materials Project"}, {"formula": "Rh3Sn", "space_group": "I4/mmm", "share_of_atoms": 0.333, "formation_energy_eV_per_atom": -0.289, "structure_is_from": "our own calculations"}, {"formula": "Rh", "share_of_atoms": 0.167}], "energy_above_that_mixture_meV_per_atom": 74, "lower_form_from_a_second_start": {"space_group": "I4/mmm", "cell": {"a": 3.94, "c": 31.313}, "sites": [["Rh", "2a", 0, 0, 0], ["Rh", "4e", 0, 0, 0.1978], ["Rh", "8g", 0, 0.5, 0.0611], ["Sn", "2b", 0, 0, 0.5], ["Bi", "4e", 0, 0, 0.2868], ["Te", "4e", 0, 0, 0.115]]}}, "structure": {"cell": {"a": 5.659, "b": 5.682, "c": 14.93, "beta": 97.28}, "sites": [["Rh", "2a", 0, 0, 0], ["Rh", "4i", 0.1191, 0, 0.4147], ["Rh", "8j", 0.2075, 0.2499, 0.8738], ["Sn", "2b", 0, 0.5, 0], ["Bi", "4i", 0.3573, 0, 0.5874], ["Te", "4i", 0.0792, 0, 0.2373]], "relaxed_in": "r²SCAN", "before_relaxation": {"source": "a calculated one from the Alexandria database", "space_group": "C2/m", "cell": {"a": 5.696, "b": 5.724, "c": 15.003, "beta": 97.37}, "sites": [["Rh", "2a", 0, 0, 0], ["Rh", "4i", 0.1214, 0, 0.417], ["Rh", "8j", 0.2058, 0.2501, 0.872], ["Sn", "2b", 0, 0.5, 0], ["Bi", "4i", 0.3608, 0, 0.59], ["Te", "4i", 0.0807, 0, 0.2394]]}}, "notes_on_the_results": {"notes": ["Started from a learned potential's guess instead, DFT relaxes the crystal into another form, with space group I4/mmm and 20.25 Å³ per atom, which is 4 meV per atom lower.", "Neighbours in that form: Rh1 has 8 Rh at 2.75 Å and 4 Sn at 2.79 Å [cuboctahedron]. Rh2 has 1 Te at 2.59 Å and 5 Bi (1 at 2.79 and 4 at 2.83 Å). Rh3 has 2 Te at 2.59 Å, 6 Rh (2 at 2.75 and 4 at 2.79 Å) and 2 Sn at 2.75 Å. Sn has 12 Rh (8 at 2.75 and 4 at 2.79 Å) [cuboctahedron]. Bi has 5 Rh (1 at 2.79 and 4 at 2.83 Å) [square pyramid]. Te has 5 Rh at 2.59 Å. The shortest Bi–Bi distance is 3.62 Å and Sn–Sn 3.94 Å.", "The other values and the later notes are of the crystal, and not of that form.", "The formation energy is relative to fcc Rh, grey Sn, rhombohedral Bi and trigonal Te.", "No lower state came from starting with parallel or opposed spins."]}, "run_times": {"relaxation_and_ground_state": ["The learned potential PET-MAD, first guess at the structure, which DFT may not use (12 atoms): 15 s on 4 vCPUs (AMD EPYC).", "r²SCAN single point, 9 runs (12 atoms): from 19 s (144 k-points, light settings) to 85 s (48 k-points, spin-polarised) on 4 vCPUs (Intel Xeon), summing to 6.4 min.", "r²SCAN single point, 14 runs: from 8 s (12 atoms, 162 k-points, spin-polarised, light settings) to 1.8 min (24 atoms, 98 k-points, spin-polarised, light settings) on 16 vCPUs, summing to 5.8 min.", "r²SCAN relaxation, 5 runs (12 atoms): from 9 s (75 k-points, 4 steps) to 34 s (192 k-points, 6 steps) on 16 vCPUs, summing to 1.9 min.", "r²SCAN single point with band energies (12 atoms, 192 k-points, bands at 264 k-points): 17 s on 16 vCPUs (AMD EPYC).", "r²SCAN single point with density of states (12 atoms, 98 k-points, 784-point k-mesh for the density of states): 23 s on 16 vCPUs (Intel Xeon).", "r²SCAN+SOC single point with density of states (12 atoms, 98 k-points, 784-point k-mesh for the density of states): 1.9 min on 16 vCPUs (Intel Xeon).", "Together these used 3.2 vCPU-hours."]}}